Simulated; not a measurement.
{"formula": "CaBi", "space_group": "P4/mmm", "property": "plasma frequency and Fermi velocity", "method": {"name": "r²SCAN+rVV10", "program": "The DFT code and BoltzTraP2 26.3.1", "known_error": "In our tests on 28 metals, its plasma frequencies missed the measured ones by 13% in the median and were mostly too high, most of all in the magnets Fe and FeSn, at 1.7 and 2.6 times the measured."}, "notes": ["BoltzTraP2 interpolated the bands from 539 irreducible k-points. The sums over the Fermi surface are at 300 K, without spin–orbit coupling. The plasma frequency is Drude's, unscreened. All electrons are taken to have one mean free path λ, which isn't calculated. Correlations that make electrons heavier are left out."], "caution": "The crystal's structure or ground state is in some doubt; see the notes after the results.", "values": {"plasma_frequency_eV": 6.58, "rms_fermi_velocity_1e5_m_per_s": 12.5, "resistivity_times_mean_free_path_1e-16_ohm_m2": 14.4, "lowest_plasma_frequency_eV": 2.39, "highest_plasma_frequency_eV": 7.88, "resistivity_times_mean_free_path_along_best_axis_1e-16_ohm_m2": 10.1, "resistivity_times_mean_free_path_along_worst_axis_1e-16_ohm_m2": 90.4}, "structure": {"cell": {"a": 3.736, "c": 4.322}, "sites": [["Ca", "1a", 0, 0, 0], ["Bi", "1d", 0.5, 0.5, 0.5]], "relaxed_in": "r²SCAN+rVV10", "starting_structure": "a calculated one from the Alexandria database"}, "ground_state": {"method": "r²SCAN+rVV10", "program": "dft", "energy_above_hull_meV_per_atom": 74, "magnetic_order": "none"}, "notes_on_the_results": {"notes": ["The plasma frequency is 7.88 eV in the ab plane and 2.39 along c, with a root mean square of 6.58. On their own k-mesh, these sums have 0.32 states per eV and atom at the Fermi level.", "The resistivity times λ is 10.1 × 10⁻¹⁶ Ω m² in the ab plane and 90.4 along c, with a harmonic mean of 14.4.", "The remaining notes are on the crystal's structure and ground state.", "The crystal's relaxation began in space group Pmmm with 2 atoms in the primitive cell, and ended within 0.03 Å of the higher symmetry of space group P4/mmm.", "Another structure of this formula, one built by analogy with a form of CaAs, in space group P6_3/mmc, lies 73 meV per atom below the crystal."]}, "run_times": {"this_property": ["r²SCAN+rVV10 single point with band energies, 3 runs (2 atoms, 784 k-points): from 8 s (bands at 200 k-points) to 9 s (bands at 320 k-points) on 4 vCPUs (Intel Xeon), summing to 26 s.", "BoltzTraP2, band interpolation and Boltzmann transport, 2 runs (2 atoms, 2 bands): 4 s (200 irreducible k-points) and 5 s (539 irreducible k-points) on 4 vCPUs (AMD EPYC).", "Together these used 2.3 vCPU-minutes."]}}